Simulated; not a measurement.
{"material": "amorphous SiO₂/largely crystalline HfO₂ with an oxide layer of 75% Sc and 25% Ga", "family": "dipole layers between amorphous silica and largely crystalline hafnia", "design": {"dopant": "Ga", "codopant": "Sc", "share": 75}, "added_cations_1e14_per_cm2": {"Ga": 1.81, "Sc": 5.44}, "method": "Learned potentials made this structure. NEP89 quenched the two films, and PET-MAD relaxed them, and then, with every mass set to 25 u, melted the middle of the stack at 5000 K, held it at 3200 K for 4.5 ps, cooled it to 1400 K in 9 ps and then to 100 K, and relaxed it. r²SCAN at 500 eV (PAW, Γ point, dipole correction) then relaxed it for up to 12 steps, towards 0.12 eV/Å. Atoms tagged 0 stayed where the potentials put them, and those tagged 2 moved as one body. The undoped stacks' and crystalline oxides' values were calculated beforehand in the DFT code, with the same PAW files. A threshold shift is the vacuum step of a blank, which is the same stack with a layer of HfO₂, less this stack's.", "check_against_measurements": "This method missed its check: for six elements, differences between mean shifts were 0.32 V off, where 0.25 was allowed and predicting no change gives 0.44. That supports a large change's direction, and not its size. The other quantities are unchecked. No measured shift was compared for Ga. Measured with Sc alone, in other stacks: −0.05 V for a whole film of its oxide, with fixed charge taken out (Adachi et al., ECS Transactions 11(4), 157, 2007).", "limits": "There is no silicon channel, gate metal or fixed charge, and the layer was put at the interface by hand. The potentials have no explicit long-range electrostatics. PET-MAD's energies favour large dipoles more than r²SCAN's do, so it probably exaggerates differences between layers. The slab's free faces can set its gap. The melt's height is fixed by an assumed volume for each oxide, which the added thickness mostly repeats.", "note": "This is one small glass. Its step scatters from glass to glass by 0.6 to 1.2 V, depending on the layer, so only the mean of many is a prediction. A state's shares are as the DFT code divides it among the atoms, and another division would give other shares.", "zero_of_the_shifts": "The blank only adds HfO₂ to HfO₂, which should shift nothing, yet its vacuum step lies 0.26 ± 0.05 V from that of the stack with no layer, for an unknown cause. So the zero of these shifts is unsure by about that much, and those from the blank were mostly more negative than the measured ones. This layer's mean shift is negative from the blank and positive from the stack with no layer, so the calculation doesn't show which way it moves a threshold.", "threshold_shift_of_all_cells_V": {"mean": -0.206, "standard_error": 0.065, "cells": 125, "mean_from_the_stack_with_no_layer": 0.062}, "r2SCAN": {"vacuum_step_hafnia_less_silica_eV": -1.607, "slab_gap_eV": 4.203, "highest_filled_state_shares": {"Si": 0.03, "O": 0.95, "Hf": 0.0, "Sc": 0.02, "Ga": 0.01}, "lowest_empty_state_shares": {"Si": 0.0, "O": 0.38, "Hf": 0.6, "Sc": 0.01, "Ga": 0.01}, "threshold_shift_V": 0.081, "largest_force_left_eV_per_angstrom": 0.065, "dopants": {"Ga": {"effective_coordination_number": 4.12, "oxygen_bond_angstrom": 1.919, "share_of_its_oxygens_on_Si": 0.0, "share_of_its_oxygens_on_Hf": 0.75}, "Sc": {"effective_coordination_number": 4.59, "oxygen_bond_angstrom": 2.053, "share_of_its_oxygens_on_Si": 0.33, "share_of_its_oxygens_on_Hf": 0.52}}, "Si_O_Si_bridges": 45, "oxygens_on_one_Si": 6, "O_O_bonds": 0}, "structure_from_the_learned_potentials": {"cell_angstrom": [10.5, 10.5, 29.0], "elements": "Si Si O O Si O Si O Si Si O O O O O O Si O O Si O O Si O O O O O Si O O O O Si O O Si Si O O Si O Si Si O O Si Si O O O O O O Si O O O O O O O Si O O Si O Si Si O O Si O O O Hf Hf O Hf Hf O Hf Hf O O O O O O Hf O O O O O O O O O Hf Hf O O O Hf Hf O O O Hf O O O O Hf O Hf O O Hf Hf O Hf Hf Hf Hf O O O O O Hf O Hf O O O O O Hf O O O Hf Sc O O Sc Sc O O Ga O O Sc O O O O Ga O O Sc Sc", "tags": "10101111000111100010000110110000000110011110001110101001110001100001000111221222111212212211122122212112111212222121112212112121112222112121112211111111111111111111", "positions_angstrom": [[2.175, 5.068, 13.54], [3.743, 7.962, 6.289], [7.702, 6.119, 16.513], [6.683, 7.696, 8.184], [9.46, 1.276, 13.508], [1.239, 7.795, 9.639], [5.969, 9.469, 12.077], [2.715, 5.619, 9.326], [7.82, 4.75, 7.342], [2.595, 2.684, 7.618], [5.491, 1.182, 6.455], [2.734, 1.756, 12.626], [5.779, 5.276, 12.559], [5.002, 0.075, 12.82], [5.996, 9.843, 10.492], [7.615, 5.301, 8.86], [2.109, 6.927, 8.598], [10.08, 1.79, 8.455], [6.538, 6.748, 10.616], [6.416, 6.373, 9.068], [4.412, 10.348, 8.417], [3.906, 3.559, 7.938], [4.159, 0.345, 6.881], [7.51, 9.39, 12.535], [5.33, 8.017, 12.408], [9.396, 4.462, 7.178], [5.267, 2.635, 12.498], [4.209, 1.204, 10.591], [6.806, 7.455, 6.572], [1.114, 6.364, 7.466], [6.284, 1.548, 8.952], [2.072, 2.208, 9.054], [2.573, 7.153, 5.437], [4.028, 4.717, 9.058], [5.128, 5.672, 8.406], [2.085, 6.6, 13.17], [10.437, 8.773, 9.517], [6.64, 1.864, 7.386], [7.368, 5.939, 6.316], [3.653, 4.348, 13.354], [1.286, 2.53, 12.366], [9.654, 0.355, 14.822], [9.122, 9.245, 12.261], [9.496, 8.738, 6.644], [3.752, 9.564, 5.989], [1.523, 3.654, 6.945], [4.254, 1.381, 12.188], [0.729, 1.401, 9.53], [4.393, 4.207, 10.577], [0.493, 5.216, 5.249], [2.609, 7.474, 17.521], [6.892, 3.44, 7.109], [1.376, 4.148, 12.452], [9.544, 8.254, 8.205], [1.056, 6.641, 5.874], [9.432, 8.641, 10.77], [0.642, 10.268, 9.516], [0.594, 2.058, 10.99], [3.296, 7.754, 7.853], [2.926, 1.389, 6.728], [8.011, 1.134, 6.989], [0.296, 2.184, 13.566], [4.746, 4.14, 12.157], [10.473, 7.84, 5.692], [5.292, 7.533, 5.956], [9.605, 1.288, 6.961], [10.063, 10.273, 6.579], [5.265, 0.477, 9.614], [0.107, 3.94, 6.241], [7.954, 8.522, 6.102], [10.096, 2.412, 5.852], [6.377, 6.758, 12.224], [3.208, 2.267, 19.425], [0.037, 9.16, 17.09], [1.801, 3.974, 21.934], [8.52, 0.472, 23.316], [6.874, 2.084, 18.453], [4.519, 7.478, 21.741], [3.274, 0.475, 23.326], [5.934, 2.224, 22.215], [0.155, 9.226, 19.84], [9.148, 0.171, 16.636], [1.829, 2.308, 17.885], [9.771, 3.977, 21.73], [8.539, 2.507, 19.508], [9.77, 0.476, 21.734], [4.57, 2.228, 23.692], [0.493, 6.754, 15.559], [4.519, 0.478, 21.738], [0.687, 5.725, 22.216], [10.463, 6.681, 17.946], [5.447, 7.342, 18.106], [5.458, 0.614, 18.123], [9.768, 7.476, 21.731], [1.8, 7.477, 21.936], [2.959, 9.048, 19.691], [9.818, 2.227, 23.69], [7.378, 9.226, 23.74], [7.377, 5.72, 23.745], [6.452, 9.202, 17.946], [5.934, 9.225, 22.218], [0.438, 5.729, 20.208], [5.897, 3.989, 15.22], [2.127, 2.225, 23.751], [9.652, 7.274, 19.646], [9.701, 0.712, 19.645], [3.16, 5.649, 19.644], [2.128, 9.225, 23.75], [4.951, 9.31, 16.522], [3.272, 7.475, 23.327], [7.049, 0.474, 21.924], [4.52, 3.982, 21.74], [1.799, 0.475, 21.937], [6.036, 3.97, 18.195], [0.687, 2.224, 22.219], [5.571, 9.261, 19.979], [6.903, 5.896, 18.375], [5.656, 2.205, 20.129], [9.819, 9.221, 23.69], [8.523, 7.471, 23.317], [9.971, 4.032, 19.622], [7.376, 2.222, 23.739], [4.114, 0.36, 19.611], [4.117, 7.356, 19.653], [0.686, 9.224, 22.219], [1.545, 5.691, 16.993], [7.05, 3.975, 21.925], [2.419, 2.04, 16.058], [8.492, 5.406, 19.493], [7.886, 9.102, 16.44], [7.046, 7.473, 21.932], [3.272, 3.974, 23.326], [9.818, 5.722, 23.687], [8.522, 3.972, 23.315], [7.945, 7.783, 18.74], [9.951, 8.441, 13.367], [4.569, 5.726, 23.702], [7.439, 6.78, 13.41], [2.126, 5.725, 23.746], [4.332, 4.033, 19.492], [4.759, 1.656, 15.205], [5.679, 5.738, 20.108], [4.571, 9.227, 23.696], [5.932, 5.722, 22.223], [1.181, 8.007, 14.166], [7.649, 1.725, 16.568], [3.226, 4.098, 17.515], [9.314, 7.508, 16.466], [3.854, 3.543, 15.574], [0.542, 2.255, 20.112], [2.677, 9.084, 15.108], [1.594, 9.104, 18.217], [8.034, 0.116, 18.67], [4.607, 6.426, 15.425], [6.63, 2.234, 14.844], [0.006, 1.194, 17.857], [0.591, 4.029, 17.898], [2.614, 0.219, 17.926], [8.089, 2.08, 13.549], [3.857, 7.913, 16.04], [2.058, 4.744, 15.162], [9.6, 0.292, 12.223], [3.551, 0.286, 15.951], [6.413, 5.865, 14.933]]}, "structure_after_r2SCAN": {"cell_angstrom": [10.5, 10.5, 29.0], "elements": "Si Si O O Si O Si O Si Si O O O O O O Si O O Si O O Si O O O O O Si O O O O Si O O Si Si O O Si O Si Si O O Si Si O O O O O O Si O O O O O O O Si O O Si O Si Si O O Si O O O Hf Hf O Hf Hf O Hf Hf O O O O O O Hf O O O O O O O O O Hf Hf O O O Hf Hf O O O Hf O O O O Hf O Hf O O Hf Hf O Hf Hf Hf Hf O O O O O Hf O Hf O O O O O Hf O O O Hf Sc O O Sc Sc O O Ga O O Sc O O O O Ga O O Sc Sc", "tags": "10101111000111100010000110110000000110011110001110101001110001100001000111221222111212212211122122212112111212222121112212112121112222112121112211111111111111111111", "positions_angstrom": [[1.986, 5.003, 13.508], [3.743, 7.962, 6.289], [7.35, 5.964, 16.481], [6.683, 7.696, 8.184], [9.223, 1.32, 13.464], [1.229, 7.783, 9.642], [5.86, 9.425, 12.045], [2.718, 5.62, 9.327], [7.82, 4.75, 7.342], [2.595, 2.684, 7.618], [5.491, 1.182, 6.455], [2.628, 1.688, 12.624], [5.647, 5.264, 12.581], [4.924, 0.046, 12.809], [5.932, 9.83, 10.476], [7.615, 5.301, 8.86], [2.109, 6.927, 8.598], [10.08, 1.79, 8.455], [6.524, 6.709, 10.634], [6.416, 6.373, 9.068], [4.412, 10.348, 8.417], [3.906, 3.559, 7.938], [4.159, 0.345, 6.881], [7.39, 9.29, 12.506], [5.2, 7.976, 12.345], [9.396, 4.462, 7.178], [5.143, 2.618, 12.544], [4.18, 1.218, 10.592], [6.806, 7.455, 6.572], [1.114, 6.364, 7.466], [6.284, 1.548, 8.952], [2.072, 2.208, 9.054], [2.573, 7.153, 5.437], [4.028, 4.717, 9.058], [5.128, 5.672, 8.406], [1.874, 6.536, 13.167], [10.437, 8.772, 9.506], [6.64, 1.864, 7.386], [7.368, 5.939, 6.316], [3.478, 4.328, 13.288], [1.163, 2.437, 12.379], [9.24, 0.337, 14.748], [8.999, 9.292, 12.194], [9.496, 8.738, 6.644], [3.752, 9.564, 5.989], [1.523, 3.654, 6.945], [4.155, 1.35, 12.193], [0.734, 1.378, 9.508], [4.37, 4.17, 10.565], [0.493, 5.216, 5.249], [2.251, 7.295, 17.445], [6.892, 3.44, 7.109], [1.194, 4.053, 12.45], [9.544, 8.254, 8.205], [1.056, 6.641, 5.874], [9.398, 8.689, 10.731], [0.672, 10.248, 9.469], [0.541, 1.971, 10.978], [3.296, 7.754, 7.853], [2.926, 1.389, 6.728], [8.011, 1.134, 6.989], [0.172, 2.045, 13.568], [4.625, 4.121, 12.158], [10.473, 7.84, 5.692], [5.292, 7.533, 5.956], [9.605, 1.288, 6.961], [10.063, 10.273, 6.579], [5.244, 0.498, 9.614], [0.107, 3.94, 6.241], [7.954, 8.522, 6.102], [10.096, 2.412, 5.852], [6.285, 6.738, 12.233], [2.781, 2.105, 19.359], [-0.314, 9.002, 16.943], [1.342, 3.795, 21.863], [8.062, 0.294, 23.245], [6.452, 1.918, 18.363], [4.061, 7.3, 21.67], [2.815, 0.296, 23.254], [5.476, 2.046, 22.144], [-0.287, 9.053, 19.756], [8.752, 0.018, 16.543], [1.426, 2.131, 17.811], [9.313, 3.798, 21.659], [8.118, 2.333, 19.412], [9.312, 0.297, 21.663], [4.111, 2.05, 23.621], [0.142, 6.564, 15.484], [4.061, 0.3, 21.667], [0.229, 5.546, 22.145], [10.089, 6.544, 17.874], [5.036, 7.178, 18.04], [5.016, 0.457, 18.022], [9.31, 7.297, 21.66], [1.342, 7.298, 21.864], [2.53, 8.876, 19.61], [9.36, 2.049, 23.619], [6.92, 9.047, 23.668], [6.919, 5.542, 23.674], [6.09, 9.03, 17.894], [5.476, 9.046, 22.147], [0.004, 5.544, 20.137], [5.615, 3.87, 15.193], [1.669, 2.046, 23.68], [9.239, 7.098, 19.567], [9.279, 0.538, 19.569], [2.729, 5.493, 19.602], [1.67, 9.047, 23.679], [4.673, 9.134, 16.423], [2.814, 7.296, 23.256], [6.591, 0.296, 21.853], [4.061, 3.804, 21.669], [1.341, 0.296, 21.866], [5.613, 3.798, 18.114], [0.229, 2.046, 22.148], [5.146, 9.104, 19.911], [6.485, 5.724, 18.302], [5.228, 2.012, 20.05], [9.361, 9.042, 23.619], [8.065, 7.293, 23.246], [9.55, 3.852, 19.543], [6.918, 2.044, 23.668], [3.699, 0.2, 19.539], [3.694, 7.192, 19.579], [0.228, 9.046, 22.148], [1.178, 5.517, 16.941], [6.592, 3.796, 21.854], [2.149, 1.91, 16.036], [8.083, 5.225, 19.379], [7.531, 8.929, 16.38], [6.588, 7.294, 21.861], [2.814, 3.796, 23.255], [9.36, 5.544, 23.616], [8.064, 3.794, 23.244], [7.516, 7.616, 18.712], [9.832, 8.52, 13.312], [4.111, 5.547, 23.631], [7.275, 6.757, 13.481], [1.668, 5.547, 23.675], [3.905, 3.877, 19.42], [4.481, 1.555, 15.154], [5.25, 5.564, 20.034], [4.113, 9.049, 23.625], [5.474, 5.544, 22.152], [0.93, 7.896, 14.189], [7.27, 1.575, 16.497], [2.847, 3.984, 17.485], [8.959, 7.331, 16.358], [3.591, 3.432, 15.582], [0.109, 2.076, 20.046], [2.392, 8.963, 15.125], [1.212, 8.939, 18.089], [7.613, -0.046, 18.588], [4.321, 6.274, 15.376], [6.353, 2.149, 14.732], [-0.392, 1.011, 17.785], [0.19, 3.856, 17.817], [2.227, 0.057, 17.857], [7.93, 2.243, 13.52], [3.557, 7.744, 16.01], [1.835, 4.634, 15.114], [9.312, 0.375, 12.142], [3.316, 0.166, 15.946], [6.126, 5.743, 14.866]]}, "run_times": ["melt and quench of 2 cells with the learned potential PET-MAD, 64 runs (164 atoms): 4,152 to 5,146 s each on 4 vCPUs (AMD EPYC).", "r²SCAN relaxation, 127 runs (164 atoms): 97 to 1,127 s each on 16 vCPUs (AMD EPYC, Intel Xeon).", "HSE06 single point, 4 runs (164 atoms): 407 to 981 s each on 16 vCPUs (AMD EPYC, Intel Xeon)."]}